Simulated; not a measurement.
{"formula": "Rb2NaTlF6", "space_group": "Fm-3m", "property": "electric field gradients and quadrupole couplings", "method": {"name": "r²SCAN", "program": "dft", "known_error": "In our tests on 74 crystals, 83 quadrupole couplings of various elements lay typically 10% from the measured ones, and within 25% four times in five, though small ones can be far off."}, "notes": ["The gradients are for atoms at rest. Vzz is the tensor's principal value of largest size.", "Spin–orbit coupling is left out, which can move the gradients at and beside Tl. In our tests it moved some heavy elements' by next to nothing, and Bi's in Bi₂Se₃ by over half.", "The remaining notes are on the crystal's structure and ground state.", "The gap of a halide in r²SCAN is typically 25 to 35% too narrow, by our tests."], "structure": {"cell": {"a": 8.793}, "sites": [["Rb", "8c", 0.25, 0.25, 0.25], ["Na", "4a", 0, 0, 0], ["Tl", "4b", 0.5, 0.5, 0.5], ["F", "24e", 0.2542, 0, 0]], "relaxed_in": "r²SCAN", "starting_structure": "a calculated one from the Materials Project"}, "values": {"sites": {"Rb": {"Vzz_1e21_V_per_m2": 0.0}, "Na": {"Vzz_1e21_V_per_m2": 0.0}, "Tl": {"Vzz_1e21_V_per_m2": 0.0}, "F": {"Vzz_1e21_V_per_m2": 8.87, "asymmetry": 0.0, "Vzz_axis": "along ⟨100⟩ (along its bonds to Na and Tl)"}}}, "ground_state": {"method": "r²SCAN", "program": "dft", "energy_above_hull_meV_per_atom": 0, "magnetic_order": "none"}, "notes_on_the_results": {"notes": ["Among the atoms of F, Vzz lies along 3 different directions.", "By Löwdin's projections, F's p orbital along the axis of Vzz holds 1.80 electrons, and the two across it 1.95 each on average. These counts move charge from anions to cations, so they compare only between sites with like neighbours, and to about 0.03 electron. In our tests an imbalance of under 0.2 electron followed the gradient poorly."]}, "run_times": {"this_property": ["r²SCAN single point with electric field gradients (10 atoms, 6×6×6 k-mesh): 4 s on 4 vCPUs (Intel Xeon).", "r²SCAN single point (10 atoms, 6×6×6 k-mesh): 4 s on 4 vCPUs (Intel Xeon).", "Together these used 32 vCPU-seconds."]}}